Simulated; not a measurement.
{"material": "Mg(0001) on ZrSi(111) (FeB structure)", "family": "metal films on silicides and a germanide", "design": {"metal": "Mg(0001)", "substrate": "ZrSi(111)"}, "interface": "Mg(0001) on ZrSi(111) (FeB structure)", "metal_structure": "hcp", "model": "A clean film on a clean face, at 0 K. It is strained to a common cell with at least six of its atoms to a layer, and never to a smaller one or a multiple of that, even where the two lattices match, so it usually meets the face at many different sites. The work of adhesion is the work to part them, or twice the metal's surface energy if that is less. The contact angle follows from it by the Young–Dupré equation.", "method": "r²SCAN+rVV10 with PAW at 450 eV, in the DFT code. The learned potential PET-MAD searched for the face's reconstruction and the film's placing, and DFT relaxed the lowest that it found, with the ceramic's lower half held and the film's outer layers rigid. There is no dipole correction. Each material's crystal and surface energy, and an insulator's band edges, were calculated once beforehand, and aren't among this design's timed runs.", "check_against_measurements": {"summary": "No measurement of wetting was found for these crystals, so the values are unchecked. On insulating oxides and halides, the same method's changes were 0.73 J/m² off, against 0.84 for predicting none.", "properties": {}}, "caution": "Some of these results are doubtful; see the notes after them.", "work_of_adhesion_J_per_m2": 1.33, "work_to_part_J_per_m2": 1.73, "work_to_part_before_sides_relax_J_per_m2": 2.18, "work_to_part_by_PET_MAD_J_per_m2": 1.59, "given_back_as_sides_relax_J_per_m2": {"film": 0.37, "ceramic": 0.07}, "contact_angle_degrees": 0, "metal_surface_energy_J_per_m2": 0.66, "ceramic_surface_energy_mean_of_both_faces_J_per_m2": 2.1, "first_layer_above_highest_ceramic_atom_angstrom": 1.6, "first_layer_to_nearest_ceramic_atom": {"Mg–Si": {"least_angstrom": 2.58, "mean_angstrom": 2.74, "film_atoms": 17, "film_atoms_near_the_least": 15, "near_means_within_angstrom": 0.35}, "Mg–Zr": {"least_angstrom": 3.04, "mean_angstrom": 3.17, "film_atoms": 17, "film_atoms_near_the_least": 15, "near_means_within_angstrom": 0.35}}, "in_the_top_angstrom_of_a_cell_of_the_bare_face": "2 Si and 1 Zr", "area_angstrom2": 149.4, "film_principal_strains": [0.0426, -0.0396], "angle_as_laid_between_film_shortest_in_plane_bond_and_face_shortest_repeat_degrees": 17.0, "k_mesh": [3, 2, 1], "crystals": ["ZrSi is indexed in Pnma, with a = 6.993 Å, b = 3.785 Å, c = 5.306 Å, as DFT relaxed it. It started from the Materials Project's entry mp-893, which PET-MAD relaxed first."], "structure_relaxed_by_PET_MAD": {"cell_angstrom": [[-6.15, -6.264, 0.0], [11.556, -12.528, 0.0], [0.0, 0.0, 28.388]], "elements": ["Si", "Si", "Si", "Zr", "Zr", "Zr", "Si", "Si", "Si", "Zr", "Zr", "Zr", "Zr", "Zr", "Zr", "Si", "Si", "Si", "Zr", "Zr", "Zr", "Si", "Si", "Si", "Si", "Si", "Si", "Zr", "Zr", "Zr", "Si", "Si", "Si", "Zr", "Zr", "Zr", "Zr", "Zr", "Zr", "Si", "Si", "Si", "Zr", "Zr", "Zr", "Si", "Si", "Si", "Si", "Si", "Si", "Zr", "Zr", "Zr", "Si", "Si", "Si", "Zr", "Zr", "Zr", "Zr", "Zr", "Zr", "Si", "Si", "Si", "Zr", "Zr", "Zr", "Si", "Si", "Si", "Mg", "Mg", "Mg", "Mg", "Mg", "Mg", "Mg", "Mg", "Mg", "Mg", "Mg", "Mg", "Mg", "Mg", "Mg", "Mg", "Mg", "Mg", "Mg", "Mg", "Mg", "Mg", "Mg", "Mg", "Mg", "Mg", "Mg", "Mg", "Mg", "Mg", "Mg", "Mg", "Mg", "Mg", "Mg", "Mg", "Mg", "Mg", "Mg", "Mg", "Mg", "Mg", "Mg", "Mg", "Mg", "Mg", "Mg", "Mg", "Mg", "Mg", "Mg", "Mg", "Mg", "Mg", "Mg", "Mg", "Mg", "Mg", "Mg", "Mg", "Mg", "Mg", "Mg", "Mg", "Mg", "Mg", "Mg", "Mg"], "positions_angstrom": [[0.151, -6.78, 5.5], [9.905, -13.044, 5.5], [1.953, -13.044, 5.5], [-2.422, -6.273, 6.171], [7.332, -12.537, 6.171], [5.53, -6.273, 6.171], [3.336, -4.731, 6.109], [-4.617, -4.731, 6.109], [5.137, -10.995, 6.109], [-0.66, -9.169, 6.548], [-2.462, -2.905, 6.548], [7.292, -9.169, 6.548], [2.445, -10.628, 6.793], [0.643, -4.364, 6.793], [4.247, -16.892, 6.793], [-3.339, -8.758, 6.846], [6.415, -15.022, 6.846], [4.613, -8.758, 6.846], [0.583, -0.874, 7.169], [4.187, -13.402, 7.169], [2.385, -7.138, 7.169], [-0.212, -6.841, 7.834], [9.542, -13.105, 7.834], [1.59, -13.105, 7.834], [0.206, -11.11, 8.235], [-1.596, -4.846, 8.235], [8.158, -11.11, 8.235], [3.706, -4.543, 8.864], [-4.246, -4.543, 8.864], [5.508, -10.807, 8.864], [1.463, -2.975, 8.987], [5.066, -15.502, 8.987], [3.264, -9.238, 8.987], [-2.432, -7.413, 9.283], [7.321, -13.677, 9.283], [5.52, -7.413, 9.283], [0.642, -8.797, 9.56], [-1.144, -2.517, 9.579], [2.449, -15.052, 9.559], [-5.052, -6.983, 9.884], [4.689, -13.254, 9.835], [2.885, -6.994, 9.848], [2.465, -11.675, 9.983], [0.662, -5.404, 10.042], [10.422, -11.662, 9.996], [-0.191, -11.371, 10.604], [-1.977, -5.088, 10.64], [7.768, -11.346, 10.6], [-1.596, -9.395, 11.0], [8.197, -15.618, 11.01], [6.36, -9.384, 11.002], [1.941, -2.768, 11.788], [5.589, -15.268, 11.687], [3.751, -9.044, 11.734], [1.499, -7.473, 11.804], [-0.283, -1.158, 11.851], [3.345, -13.737, 11.834], [3.739, -5.688, 12.083], [-4.191, -5.601, 12.142], [5.52, -11.875, 12.032], [-1.124, -7.072, 12.382], [8.652, -13.221, 12.383], [0.703, -13.344, 12.319], [2.868, -11.537, 12.727], [1.098, -5.236, 12.907], [4.708, -17.642, 12.751], [0.699, -9.979, 12.666], [-1.131, -3.639, 12.745], [8.617, -9.923, 12.686], [-1.921, -9.58, 13.322], [7.822, -15.612, 13.347], [5.985, -9.503, 13.385], [-0.279, -6.18, 15.27], [0.657, -3.399, 15.203], [-3.146, -7.711, 14.707], [2.048, -7.723, 14.36], [3.115, -4.979, 15.142], [-0.406, -9.347, 15.452], [3.75, -10.266, 14.867], [4.913, -7.356, 14.738], [1.234, -11.97, 15.115], [4.157, -13.581, 14.416], [6.69, -11.724, 14.887], [1.55, -14.926, 15.307], [5.856, -16.174, 14.92], [9.062, -14.378, 15.363], [9.496, -11.317, 15.276], [8.653, -17.432, 15.092], [11.715, -13.242, 14.472], [-0.035, -8.063, 17.926], [1.369, -5.236, 17.725], [-3.278, -8.716, 17.594], [1.666, -10.607, 17.725], [3.141, -7.786, 17.425], [-1.465, -11.192, 17.754], [3.207, -13.274, 17.518], [4.842, -10.429, 17.659], [6.283, -7.48, 17.715], [4.761, -15.984, 17.735], [6.366, -13.165, 17.587], [7.861, -10.208, 17.807], [6.528, -18.613, 17.384], [7.922, -15.754, 17.757], [9.525, -12.722, 17.871], [-1.865, -5.692, 17.817], [11.108, -15.238, 17.82], [-0.071, -6.414, 20.326], [1.42, -3.466, 20.326], [-3.24, -6.783, 20.326], [1.606, -8.994, 20.326], [3.097, -6.046, 20.326], [-1.562, -9.362, 20.326], [3.284, -11.573, 20.326], [4.775, -8.625, 20.326], [0.115, -11.941, 20.326], [4.961, -14.152, 20.326], [6.452, -11.204, 20.326], [1.793, -14.52, 20.326], [6.639, -16.731, 20.326], [8.13, -13.784, 20.326], [9.621, -10.836, 20.326], [9.807, -16.363, 20.326], [11.298, -13.415, 20.326], [-0.009, -8.256, 22.888], [1.482, -5.309, 22.888], [-3.177, -8.625, 22.888], [1.668, -10.836, 22.888], [3.159, -7.888, 22.888], [-1.5, -11.204, 22.888], [3.346, -13.415, 22.888], [4.837, -10.467, 22.888], [6.328, -7.52, 22.888], [5.023, -15.994, 22.888], [6.514, -13.047, 22.888], [8.005, -10.099, 22.888], [6.701, -18.574, 22.888], [8.192, -15.626, 22.888], [9.683, -12.678, 22.888], [-1.686, -5.677, 22.888], [11.36, -15.257, 22.888]]}, "structure_relaxed_by_DFT": {"cell_angstrom": [[-6.15, -6.264, 0.0], [11.556, -12.528, 0.0], [0.0, 0.0, 28.388]], "elements": ["Si", "Si", "Si", "Zr", "Zr", "Zr", "Si", "Si", "Si", "Zr", "Zr", "Zr", "Zr", "Zr", "Zr", "Si", "Si", "Si", "Zr", "Zr", "Zr", "Si", "Si", "Si", "Si", "Si", "Si", "Zr", "Zr", "Zr", "Si", "Si", "Si", "Zr", "Zr", "Zr", "Zr", "Zr", "Zr", "Si", "Si", "Si", "Zr", "Zr", "Zr", "Si", "Si", "Si", "Si", "Si", "Si", "Zr", "Zr", "Zr", "Si", "Si", "Si", "Zr", "Zr", "Zr", "Zr", "Zr", "Zr", "Si", "Si", "Si", "Zr", "Zr", "Zr", "Si", "Si", "Si", "Mg", "Mg", "Mg", "Mg", "Mg", "Mg", "Mg", "Mg", "Mg", "Mg", "Mg", "Mg", "Mg", "Mg", "Mg", "Mg", "Mg", "Mg", "Mg", "Mg", "Mg", "Mg", "Mg", "Mg", "Mg", "Mg", "Mg", "Mg", "Mg", "Mg", "Mg", "Mg", "Mg", "Mg", "Mg", "Mg", "Mg", "Mg", "Mg", "Mg", "Mg", "Mg", "Mg", "Mg", "Mg", "Mg", "Mg", "Mg", "Mg", "Mg", "Mg", "Mg", "Mg", "Mg", "Mg", "Mg", "Mg", "Mg", "Mg", "Mg", "Mg", "Mg", "Mg", "Mg", "Mg", "Mg", "Mg", "Mg"], "positions_angstrom": [[0.151, -6.78, 5.5], [9.905, -13.044, 5.5], [1.953, -13.044, 5.5], [-2.422, -6.273, 6.171], [7.332, -12.537, 6.171], [5.53, -6.273, 6.171], [3.336, -4.731, 6.109], [-4.617, -4.731, 6.109], [5.137, -10.995, 6.109], [-0.66, -9.169, 6.548], [-2.462, -2.905, 6.548], [7.292, -9.169, 6.548], [2.445, -10.628, 6.793], [0.643, -4.364, 6.793], [4.247, -16.892, 6.793], [-3.339, -8.758, 6.846], [6.415, -15.022, 6.846], [4.613, -8.758, 6.846], [0.583, -0.874, 7.169], [4.187, -13.402, 7.169], [2.385, -7.138, 7.169], [-0.212, -6.841, 7.834], [9.542, -13.105, 7.834], [1.59, -13.105, 7.834], [0.206, -11.11, 8.235], [-1.596, -4.846, 8.235], [8.158, -11.11, 8.235], [3.706, -4.543, 8.864], [-4.246, -4.543, 8.864], [5.508, -10.807, 8.864], [1.463, -2.975, 8.987], [5.066, -15.502, 8.987], [3.264, -9.238, 8.987], [-2.432, -7.413, 9.283], [7.321, -13.677, 9.283], [5.52, -7.413, 9.283], [0.643, -8.804, 9.558], [-1.144, -2.522, 9.581], [2.442, -15.056, 9.561], [-5.05, -6.975, 9.88], [4.688, -13.249, 9.835], [2.886, -6.985, 9.848], [2.459, -11.673, 9.967], [0.658, -5.407, 10.013], [10.417, -11.664, 9.977], [-0.201, -11.375, 10.608], [-1.981, -5.093, 10.643], [7.756, -11.351, 10.603], [-1.609, -9.389, 11.008], [8.177, -15.618, 11.024], [6.336, -9.388, 11.021], [1.915, -2.774, 11.752], [5.56, -15.27, 11.686], [3.716, -9.04, 11.711], [1.472, -7.467, 11.807], [-0.301, -1.155, 11.871], [3.312, -13.742, 11.835], [3.714, -5.685, 12.088], [-4.203, -5.606, 12.146], [5.497, -11.894, 12.04], [-1.145, -7.075, 12.393], [8.628, -13.222, 12.39], [0.681, -13.344, 12.323], [2.849, -11.536, 12.71], [1.08, -5.245, 12.887], [4.687, -17.657, 12.731], [0.676, -9.973, 12.665], [-1.136, -3.633, 12.731], [8.592, -9.927, 12.683], [-1.97, -9.584, 13.326], [7.805, -15.625, 13.346], [5.941, -9.512, 13.383], [-0.274, -6.208, 15.278], [0.604, -3.422, 15.218], [-3.17, -7.696, 14.707], [2.037, -7.731, 14.364], [3.074, -4.99, 15.157], [-0.436, -9.346, 15.446], [3.736, -10.284, 14.875], [4.897, -7.361, 14.718], [1.191, -11.965, 15.108], [4.151, -13.589, 14.426], [6.691, -11.746, 14.868], [1.527, -14.931, 15.306], [5.874, -16.228, 14.941], [9.087, -14.384, 15.357], [9.473, -11.281, 15.274], [8.679, -17.408, 15.093], [11.722, -13.2, 14.517], [-0.048, -8.066, 17.928], [1.348, -5.231, 17.738], [-3.293, -8.711, 17.603], [1.642, -10.612, 17.723], [3.111, -7.774, 17.436], [-1.475, -11.176, 17.757], [3.191, -13.27, 17.511], [4.818, -10.414, 17.689], [6.255, -7.473, 17.717], [4.75, -15.977, 17.73], [6.363, -13.144, 17.611], [7.844, -10.21, 17.812], [6.544, -18.595, 17.436], [7.926, -15.745, 17.755], [9.544, -12.71, 17.856], [-1.871, -5.684, 17.826], [11.11, -15.227, 17.835], [-0.078, -6.41, 20.312], [1.413, -3.463, 20.312], [-3.247, -6.779, 20.312], [1.599, -8.99, 20.312], [3.09, -6.042, 20.312], [-1.569, -9.358, 20.312], [3.277, -11.569, 20.312], [4.768, -8.621, 20.312], [0.108, -11.937, 20.312], [4.954, -14.148, 20.312], [6.445, -11.2, 20.312], [1.786, -14.517, 20.312], [6.632, -16.728, 20.312], [8.122, -13.78, 20.312], [9.613, -10.832, 20.312], [9.8, -16.359, 20.312], [11.291, -13.411, 20.312], [-0.016, -8.253, 22.874], [1.475, -5.305, 22.874], [-3.185, -8.621, 22.874], [1.661, -10.832, 22.874], [3.152, -7.884, 22.874], [-1.507, -11.2, 22.874], [3.339, -13.411, 22.874], [4.83, -10.464, 22.874], [6.321, -7.516, 22.874], [5.016, -15.99, 22.874], [6.507, -13.043, 22.874], [7.998, -10.095, 22.874], [6.694, -18.57, 22.874], [8.185, -15.622, 22.874], [9.676, -12.674, 22.874], [-1.694, -5.673, 22.874], [11.353, -15.254, 22.874]]}, "work_of_adhesion_is_capped": "The calculated work to part is larger than the metal's own work of cohesion, so the work of adhesion is the latter. The work to part is the interface's, and a margin of under about 0.1 J/m² doesn't settle which would break first.", "notes_on_the_results": {"warnings": ["The first layer's atoms have moved sideways against one another by 1.0 Å in rms, so that layer has turned or rearranged under the rest of the film, and the results are for that structure. In PET-MAD this placing takes 1.59 J/m² to part, against a median of 1.57 for all 16.", "Relaxed from where they part, the two sides would give 1.94 J/m². The work to part is less, since a side lies lower when it's relaxed as it was first made."]}, "run_times": ["search of a film's placings with PET-MAD (140 atoms): 104 s on 16 vCPUs (AMD EPYC).", "r²SCAN+rVV10 relaxation of a slab, 5 runs (68 to 140 atoms): 61 to 403 s each on 16 vCPUs (AMD EPYC, Intel Xeon)."]}